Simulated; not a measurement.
{"formula": "C8H16N2O6S", "space_group": "C2/c", "property": "refractive index and optical absorption", "method": {"name": "r²SCAN+rVV10 by independent particles, moved to HSE06's gap, without excitons, local fields, phonons or spin–orbit coupling", "program": "dft", "known_error": "In our tests on three crystals of molecules or rare-gas atoms the refractive index was 6 to 9% too high, partly because their relaxed cells are denser than the measured ones."}, "notes": ["Local fields, which are strong in a molecule or a molecular ion, would lower the index most along its bonds, and can halve the birefringence, though they hardly changed a carbonate's.", "The onsets rest on HSE06's gap, which is too narrow in such crystals, and leave out excitons, which lower a real edge and so take back much of that error, or reverse it. In our two tests, that gap lay 0.3 and 0.4 eV above the measured edge of absorption.", "Coordinates of k are in the reciprocal axes of the conventional cell.", "The remaining notes are on the crystal's structure and ground state.", "In a crystal of molecules, the gap in r²SCAN+rVV10 was typically 35 to 45% narrower than by G₀W₀ in our tests."], "values": {"refractive_index_at_long_wavelengths": 1.72, "electronic_permittivity": 2.95, "refractive_index_at_589_nm": 1.76, "refractive_index_at_589_nm_by_polarisation": {"at 4° from a": 1.54, "along b": 1.83, "nearly perpendicular to the ab plane": 1.89}, "birefringence_at_long_wavelengths": 0.293, "birefringence_at_589_nm": 0.346, "abbe_number": 22, "onset_of_direct_absorption_at_1_per_μm_eV": 4.26, "onset_above_band_gap_eV": 0.0, "onset_of_direct_absorption_at_10_per_μm_eV": 4.27, "direct_absorption_at_589_nm_per_μm": 0, "efficiency_of_an_ideal_solar_cell_0.5_μm_thick_by_direct_absorption_percent": 0.0}, "structure": {"cell": {"a": 11.13, "b": 11.698, "c": 10.062, "beta": 121.01}, "sites": [["C", "8f", 0.0428, 0.0013, 0.3313], ["C", "8f", 0.0422, 0.4827, 0.9635], ["C", "8f", 0.0741, 0.11, 0.3929], ["C", "8f", 0.1518, 0.146, 0.5575], ["H", "8f", 0.0266, 0.4729, 0.6615], ["H", "8f", 0.0368, 0.3105, 0.0055], ["H", "8f", 0.0777, 0.0753, 0.9018], ["H", "8f", 0.122, 0.4535, 0.4856], ["H", "8f", 0.1676, 0.3477, 0.9753], ["H", "8f", 0.1797, 0.3795, 0.1485], ["H", "8f", 0.2114, 0.3072, 0.7654], ["H", "8f", 0.2357, 0.0748, 0.1459], ["O", "8f", 0.1331, 0.2478, 0.5858], ["O", "8f", 0.231, 0.0747, 0.6591], ["O", "8f", 0.2487, 0.3445, 0.8673], ["N", "8f", 0.1122, 0.3721, 0.0285], ["S", "4e", 0, 0.2119, 0.25]], "relaxed_in": "r²SCAN+rVV10", "starting_structure": "a measured one from the Crystallography Open Database"}, "ground_state": {"method": "r²SCAN+rVV10", "program": "dft", "energy_above_hull_meV_per_atom": 104, "magnetic_order": "none"}, "notes_on_the_results": {"notes": ["Every transition is moved up by 0.79 eV, which makes the least direct gap 4.26 eV, as in HSE06. That is also its band gap.", "The transition across r²SCAN+rVV10's least direct gap, at the zone-boundary point k = (0, 1, 0), is allowed: its Kane energy 2|p|²/m is 1.31 eV, as a mean over polarisations.", "Some polarisation reaches 1 per μm at 4.26 eV, and at 5.27 eV all of them do, a spread of 1.01 eV. The first polarisation lies perpendicular to the ab plane and the last at 23° from c, 53° apart.", "Up to 11 eV, the mean ε₂, smoothed by 0.1 eV, has 6 peaks, of which the lowest in energy and the most prominent are 3.4 at 4.5 eV, 1.4 at 6.1 eV, 1.7 at 8.3 eV and 2.4 at 9.5 eV."]}, "run_times": {"this_property": ["HSE06 single point with band energies (66 atoms, 12 k-points, bands at 3 k-points): 21 s on 16 vCPUs (AMD EPYC).", "r²SCAN+rVV10 single point with independent-particle optics (66 atoms, 32 k-points, 246 bands, k·p interpolation between the k-points): 67 s on 16 vCPUs (Intel Xeon).", "r²SCAN+rVV10 single point with independent-particle optics (66 atoms, 32 k-points, 1 k-point for the optics, 89 empty bands): 22 s on 16 vCPUs (Intel Xeon).", "Together these used 29 vCPU-minutes."]}}